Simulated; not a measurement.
{"formula": "C11H16N2O4S", "space_group": "P2_1", "property": "band gap", "method": {"name": "HSE06, without phonons or spin–orbit coupling, but for the values that name the coupling", "program": "dft", "known_error": ""}, "caution": "The crystal's structure or ground state is in some doubt; see the notes after the results.", "values": {"band_gap_eV": 3.66, "gap_type": "direct", "valence_top_at": "Γ", "conduction_bottom_at": "Γ", "least_direct_gap_eV": 3.66, "band_gap_with_spin_orbit_eV": 3.66}, "structure": {"cell": {"a": 9.273, "b": 7.127, "c": 9.828, "beta": 103.47}, "sites": [["C", "2a", 0.0456, -0.0191, 0.3738], ["C", "2a", 0.0893, 0.1422, 0.29], ["C", "2a", 0.1042, 0.859, 0.8278], ["C", "2a", 0.1326, 0.8151, 0.9784], ["C", "2a", 0.2139, 1, 0.8545], ["C", "2a", 0.2551, 0.9604, 0.0051], ["C", "2a", 0.2468, 0.2016, 0.3653], ["C", "2a", 0.288, 0.4193, 0.8842], ["C", "2a", 0.3017, 0.3682, 0.2952], ["C", "2a", 0.3646, 0.2571, 0.8324], ["C", "2a", 0.4044, 0.7542, 0.6606], ["H", "2a", 0.0122, 0.862, 0.6191], ["H", "2a", 0.0447, 0.7011, 0.3946], ["H", "2a", 0.086, 0.0994, 0.1826], ["H", "2a", 0.094, 0.78, 0.2412], ["H", "2a", 0.2176, 0.3719, 0.9523], ["H", "2a", 0.2317, 0.4912, 0.2959], ["H", "2a", 0.2473, 0.236, 0.474], ["H", "2a", 0.2203, 0.497, 0.7966], ["H", "2a", 0.3009, 0.336, 0.1864], ["H", "2a", 0.32, 0.0815, 0.3663], ["H", "2a", 0.2892, 0.7868, 0.6113], ["H", "2a", 0.3717, 0.5146, 0.9434], ["H", "2a", 0.4449, 0.189, 0.9166], ["H", "2a", 0.4193, 0.296, 0.7499], ["H", "2a", 0.4333, 0.6202, 0.6203], ["H", "2a", 0.4185, 0.7452, 0.7736], ["O", "2a", 0.0034, 0.5162, 0.5214], ["O", "2a", 0.0769, 0.7101, 0.0506], ["O", "2a", 0.2545, 0.1158, 0.7677], ["O", "2a", 0.3461, 1.0171, 0.1074], ["N", "2a", 0.0135, 0.7971, 0.7132], ["N", "2a", 0.071, 0.8078, 0.3358], ["S", "2a", 0.4856, 0.4434, 0.3834]], "relaxed_in": "r²SCAN+rVV10", "starting_structure": "a measured one from the Crystallography Open Database"}, "ground_state": {"method": "r²SCAN+rVV10", "program": "dft", "energy_above_hull_meV_per_atom": 215, "band_gap_eV": 2.75, "magnetic_order": "none"}, "notes_on_the_results": {"notes": ["Spin–orbit coupling doesn't change the gap in r²SCAN on this structure, and so is taken not to change HSE06's.", "The remaining notes are on the crystal's structure and ground state.", "The crystal's relaxation moved far from the starting structure.", "Its volume ends 8% smaller than in the measured structure from which it began. The calculation leaves out thermal and zero-point expansion."]}, "run_times": {"this_property": ["HSE06 single point with band energies (68 atoms, 18 k-points, bands at 6 k-points): 55 s on 32 vCPUs (Intel Xeon).", "r²SCAN single point, 2 runs (68 atoms): 10 s (18 k-points) and 45 s (60 k-points) on 16 vCPUs.", "r²SCAN single point with band energies, 2 runs (68 atoms, 18 k-points): 28 s (bands at 5 k-points) and 56 s (bands at 68 k-points) on 16 vCPUs (Intel Xeon).", "r²SCAN+SOC single point with band energies (68 atoms, 18 k-points, with a search for the band edges over many further k-points): 5.0 min on 16 vCPUs (Intel Xeon).", "Together these used 2.4 vCPU-hours.", "Of these, the runs added for a study of the band edges with spin–orbit coupling (methods run: r²SCAN, r²SCAN+SOC) used 1.9 vCPU-hours.", "A calculation may also rest on runs that weren't added for it."]}}